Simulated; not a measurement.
{"formula": "Be2FeF6", "space_group": "C2/c", "property": "relaxed structure and formation energy", "method": {"name": "r²SCAN+U (U = 2.5 eV on Fe)", "program": "dft", "known_error": "On oxides and halides with a U in our tests, it missed measured formation enthalpies by 0.03 eV per atom and volumes by 1% on average. Its competing phases and elements may have used any of our builds. Put on one zero, their energies agreed within 0.13 meV per atom in nine of ten, but about one magnetic run in fifty ended in another state."}, "notes": ["A learned potential took the relaxation's first steps, and DFT finished it. No distortion of lower symmetry was looked for, except any that an order of spins or orbitals brings, so the crystal may be unstable against one.", "The hull is built from a list of measured and predicted phases of these elements, in the same method. Most of those were relaxed by a learned potential and then loosely by DFT, which in a few left the potential's cell as it was.", "The energies of the metals with a U, and of O₂, F₂ and Cl₂, each have a shift that is fitted to measured formation enthalpies.", "In our tests on fluorides of Cr and Co, the method favoured the metal's higher valence by about 0.2 eV per metal atom, which bears on the energy above the hull.", "A label such as F1 counts that element's sites, in the structure's order.", "The formation energy is relative to hcp Be, Fe's fitted energy and F₂'s fitted energy.", "Our list of phases has no other structure of this formula, so none was compared.", "In our tests on five chlorides and bromides, the gap in r²SCAN with a U was up to 1.5 eV too narrow. We have tested no fluoride, whose gap may be several eV too narrow.", "r²SCAN+U can choose the wrong magnetic order, or give one to a crystal that really has none."], "caution": "Some of these results are doubtful; see the notes after them.", "structure": {"cell": {"a": 9.456, "b": 8.967, "c": 5.156, "beta": 108.17}, "sites": [["Be", "8f", 0.1977, 0.0799, 0.2314], ["Fe", "4e", 0, 0.3889, 0.25], ["F", "8f", 0.1258, 0.4322, 0.6632], ["F", "8f", 0.1462, 0.2414, 0.1953], ["F", "8f", 0.144, 0.0061, 0.4576]], "relaxed_in": "r²SCAN+U (U = 2.5 eV on Fe)", "before_relaxation": {"source": "a calculated one from the Alexandria database", "space_group": "C2/c", "cell": {"a": 9.611, "b": 9.079, "c": 5.232, "beta": 108.42}, "sites": [["Be", "8f", 0.198, 0.0793, 0.2319], ["Fe", "4e", 0, 0.388, 0.25], ["F", "8f", 0.1258, 0.433, 0.6607], ["F", "8f", 0.1451, 0.2394, 0.1979], ["F", "8f", 0.1456, 0.0038, 0.4563]]}}, "values": {"formation_energy_eV_per_atom": -3.164, "energy_above_hull_meV_per_atom": 26, "band_gap_eV": 3.39, "gap_is_direct": true, "least_direct_gap_eV": 3.39, "density_g_per_cm3": 3.0, "volume_Å3_per_atom": 11.54, "magnetic_order": "ferromagnetic", "kind_of_order_is_decided_in_this_method": false, "net_moment_μB_per_formula_unit": 4.0, "dimensions_of_bonding": 3, "is_polar": false, "nearest_neighbours_Å": {"Be–F": 1.52, "Fe–F": 2.0}, "neighbours": {"Be": "4 F at 1.52 to 1.59 Å [BeF₄ tetrahedron, angles 106 to 112°]", "Fe": "6 F (2 at 2.00 and 4 at 2.13 Å) [FeF₆ octahedron, angles 80 to 100°]", "F1": "1 Be at 1.59 Å and 2 Fe at 2.13 Å", "F2": "1 Be at 1.52 Å and 1 Fe at 2.00 Å", "F3": "2 Be at 1.55 and 1.56 Å (143° apart)"}, "shortest_distances_of_other_pairs_Å": {"Be–Be": 2.95, "Fe–Fe": 3.26, "Be–Fe": 3.26}, "lowest_mixture_of_other_formulas": [{"formula": "BeF2", "space_group": "P3_121", "share_of_atoms": 0.667, "formation_energy_eV_per_atom": -3.517, "structure_is_from": "the Materials Project"}, {"formula": "FeF2", "space_group": "P4_2/mnm", "share_of_atoms": 0.333, "formation_energy_eV_per_atom": -2.537, "structure_is_from": "the Materials Project"}], "energy_above_that_mixture_meV_per_atom": 26}, "notes_on_the_results": {"notes": ["Another state ties with parallel spins, which are shown by convention.", "Through its 4 F, Be shares corners with 2 Be (Be–F–Be 143°) and 3 Fe. Through its 6 F, Fe shares edges with 2 Fe, and corners with 6 Be.", "The magnetic order is undecided, since the lowest states are too close to rank with confidence.", "Occupations of the d shells' natural orbitals, out of 1 for each spin, with U = 2.5 eV on Fe: Fe, majority 1.00 × 5 and minority 1.00, 0.08, 0.06, 0.03 × 2.", "The electrons with a U may settle in several states, and this is the lowest that a search found in this cell.", "The band gap is direct, at the zone-boundary point k = (0.5, 0.5, 0). Both edges of the gap belong to the minority spin. The conduction bands are as low at Γ, to within 0.01 eV. Here k is in the reciprocal axes of the conventional cell."]}, "run_times": {"relaxation_and_ground_state": ["The learned potential PET-OMat, first guess at the structure, which DFT may not use (18 atoms): 14 s on 4 vCPUs (Intel Xeon).", "r²SCAN+U single point, 12 runs (18 atoms): from 11 s (45 k-points, light settings) to 38 s (45 k-points, spin-polarised, light settings) on 4 vCPUs (Intel Xeon), summing to 4.6 min.", "r²SCAN+U single point, 11 runs (spin-polarised): from 9 s (36 atoms, 24 k-points, light settings) to 36 s (36 atoms, 112 k-points) on 16 vCPUs (Intel Xeon), summing to 3.5 min.", "r²SCAN+U search for the lowest filling of the orbitals, 2 runs (18 atoms, 12 k-points, spin-polarised, light settings): 17 to 67 s each on 4 vCPUs (Intel Xeon).", "r²SCAN+U relaxation (18 atoms, 45 k-points, spin-polarised, 6 steps): 17 s on 16 vCPUs (Intel Xeon).", "r²SCAN+U single point with band energies, 2 runs (18 atoms, 224 k-points, spin-polarised): 17 s (bands at 34 k-points) and 30 s (bands at 106 k-points) on 16 vCPUs (Intel Xeon).", "Together these used 99 vCPU-minutes."]}}